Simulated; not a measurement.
{"property": "capture of carriers at a defect's level", "host": "crystalline InGaZnO₄, with Ga and Zn ordered in rows", "formula": "InGaZnO4", "space_group": "P2/m", "defect": "Mg on a site of Zn next to N on a site of O", "symbol": "Mg_Zn–N_O", "level": "(+3/+2)", "lies_on": "site 1 of O's 4 kinds (2 Ga and 2 Zn at a mean 1.99 Å in the crystal)", "series": ["Capture at the levels of Mg_Zn–N_O in crystalline InGaZnO₄, with Ga and Zn ordered in rows", "Capture at the (+3/+2) level of Mg_Zn in crystalline InGaZnO₄, with Ga and Zn ordered in rows, alone and with a neighbouring defect", "Capture at the (+3/+2) level of N_O in crystalline InGaZnO₄, with Ga and Zn ordered in rows, alone and with a neighbouring defect"], "method": "Every value is calculated by DFT, and not measured, in our plane-wave PAW DFT code. Each is under its method's name: the screened hybrid HSE06; DD-r²SCAN, which is r²SCAN with a share of 1/ε∞ = 0.247 of unscreened exact exchange; the middle-range hybrid HISS; or plain r²SCAN, whose gap is too narrow. The cell has 168 sites, on r²SCAN's lattice, with one mean-value k-point and smooth cutoffs centred on 510 eV (HSE06 and HISS) and 540 eV (DD-r²SCAN and r²SCAN). Each charge's start came from a search of many sites, shapes and spins in r²SCAN and HSE06, on an earlier build. HSE06 relaxed those starts. To find two states that a downhill path joins, one charge's structure is then given the other charge and relaxed. Each method relaxed both states at those spins, and followed each along the line through the minima, with closed shells kept unpolarised. Lower electronic states were searched for at both minima's structures, and not at the other points. The points take a looser SCF tolerance than the default, which moved a test's energy by under 0.2 meV. Where the carrier leaves its orbital on the defect, the difference of the two curves is extended as a straight line. Levels have Kumagai and Oba's correction (Phys. Rev. B 89, 195205), and count from that method's own band edges. The ions beyond the cell are added, as a second vibration that a point charge displaces, to the relaxation energies, Huang–Rhys factors, light, barriers and cross-sections. Cross-sections follow Alkauskas, Yan and Van de Walle (Phys. Rev. B 90, 075202), on each method's anharmonic curves. All take HSE06's electron–phonon coupling with the bands within 26 meV of the edge, uncorrected for the cell's charge, and a point charge's Sommerfeld factor at HSE06's harmonic mean mass. That analysis is by our own code. There is no spin–orbit coupling, dispersion term, vibrational entropy or narrowing of the gap by vibrations.", "lab_check": {"result": "This kind missed most of the marks that were set before it was compared with measurements. Only its levels passed. The figures are HSE06's, mostly for Si, Ge and GaN, and no gate oxide or silicon nitride was checked.", "levels": "Passed in HSE06 and DD-r²SCAN, and missed in the other two. 55 of 57 were found, and missed by 0.13 eV on average (10% of the gap), and by up to 0.67. DD-r²SCAN's missed by 0.13, HISS's by 0.18 and r²SCAN's by 0.28. Differences within a host missed by 0.14 eV, which is 90% of their mean size, though those over 0.2 eV had the right sign in 93% of pairs. The only three in oxides (Ga₂O₃ and ZnO) were all about 0.4 eV too shallow (34 to 71% of their depth). HSE06's gaps of GaN and AlN are 8% too narrow, and the other hybrids' 5 to 16% too wide. Oxides' gaps may be further off.", "relaxation_energies": "Missed. 20 were too large by 0.17 eV on average (53% of the measured mean), as an offset and not a factor, and the other hybrids' were larger still. In GaN about 0.07 eV of that comes from how the measured ones are defined. Changes within a host were good to 28%, and those over 0.1 eV had the right sign in 96% of pairs. Ten phonon energies were 37% too low, largely as they leave out the ions beyond the cell.", "light": "Missed. All 16 energies were too low, by 0.45 eV on average (17%; DD-r²SCAN's missed by 12% and HISS's by 11%) and by up to 1.3 in ZnO, though changes over 0.2 eV within a host all had the right sign. Ten widths in GaN were within 11% on average, but their order was unreliable.", "cross_sections": "Missed badly. 30 of 44 got a value. The 16 that release under three times their relaxation energy were off by a median factor of 10, and by up to 10⁵. The other 14 were off by a median factor of about 6,000, and by up to 10¹⁰ or more, nearly all too low, as were all 7 at attractive centres.", "barriers": "Missed. The cross-sections' own had a value for only 11, which missed by 0.02 eV on average, or as much as their size. Of the 16 classical barriers on the curves, 8 were under 0.1 eV, and the rest were 0.12 to 2.3 eV. So a high barrier or a small cross-section here doesn't show that the real capture is slow."}, "known_error": "A random sample, of 69 levels of 25 defects, was repeated in HSE06 in a cell about twice as large, at one k-point. In gaps over 2 eV the levels moved by 0.3% of the gap on average, the relaxation energies by 1.5% of their mean and the barriers by 5% of theirs. In narrower gaps those were 1.3%, 7% and 27%, the last mostly in a few cases. Cross-sections typically moved under twofold, but at worst by over 10⁵ (in Ge). By the later, fuller set of those repeats, about one in nine distances between the minima, and one in seven Huang–Rhys factors, moved by 10% or more. Searching 26 crossings in all coordinates changed their barriers by about 20% of their mean, and lowered 5 by over 0.1 eV. In a small cell, VASP's HSE06 repeated 172 sums of the two relaxation energies to 0.3% of their mean in the wider gaps, and to 0.5% in the narrower. In one more it ended in another electronic state, and was 55% higher. A barrier that rests on an extended curve is rough. Searching 61 defects again, with three times the random moves, found a lower state at 7 of their 183 stable charges (4%).", "definitions": "Q is the mass-weighted distance along the straight line from the higher charge's minimum (x = 0) to the lower's (x = 1). A charge's relaxation energy is its energy at the other's structure above its own minimum. Its phonon energy is from the cell's curvature along Q about that minimum, and its Huang–Rhys factor counts the phonons in its relaxation. A barrier on the curves is the least classical energy at which the two states meet, with the carrier at its band's edge. Tunnelling or a crossing off the line can make a real activation energy far lower, and a repulsive centre's field adds to it. Marcus's is (released − λ)²/4λ, for the mean relaxation energy λ, where the two are within twofold. A capture is inverted if it releases more than the final charge's relaxation energy. Light's energies are vertical ones, between the level and that band's edge. They're given where they lie in the gap and both charges keep the carrier on the defect, and don't show that it glows. A width is at half height, for a Gaussian. It takes one vibration along the line for all those in the cell, and so is narrower than they would give wherever soft and stiff ones both take part. A cross-section is for direct capture by many phonons alone, into one final structure, and is the coefficient over √(3kT/m), with the density-of-states mass. It leaves out capture through excited or hydrogen-like states, other vibrations, Auger capture and light, so a real one can be far larger. The carrier is taken to be in its band, though many oxides trap holes by themselves. A host's atom between the sites, with an empty site beside it, has sometimes just swung aside by about 1 Å, with its bonds whole. A small v is a vacancy.", "notes_with_values_in_HSE06_unless_they_name_another_method": ["Some of these results are doubtful; see the notes after them."], "band_gap_eV": {"HSE06": 3.02, "DD-r²SCAN": 4.08, "HISS": 4.04, "r²SCAN": 1.79}, "level_above_valence_band_eV": {"HSE06": 0.79, "DD-r²SCAN": 1.41, "HISS": 1.37, "r²SCAN": -0.13}, "distance_between_the_minima_u½Å": {"HSE06": 3.17, "DD-r²SCAN": 3.26, "HISS": 3.43, "r²SCAN": 3.02}, "longest_move_of_an_atom_Å": {"HSE06": 0.19, "DD-r²SCAN": 0.19, "HISS": 0.19, "r²SCAN": 0.17}, "part_of_each_relaxation_energy_from_ions_beyond_the_cell_eV": 0.26, "states": [{"charge": 3, "net_spin_μB": 2, "structure_in_HSE06": "One O lies between the sites, with 1 N at 1.24 Å, 1 Mg at 2.04 Å, 1 In at 2.39 Å, 4 O at 2.73 to 2.93 Å, 1 Zn at 2.95 Å and 1 Ga at 2.97 Å. One Mg lies 0.58 Å from a 5-fold site of Zn, with 4 O at 1.86 to 2.04 Å and 1 N at 2.23 Å. One N lies 0.64 Å from a 4-fold site of O, with 1 O at 1.24 Å, 1 Ga at 2.18 Å, 1 Zn at 2.22 Å and 1 Mg at 2.23 Å. A 4-fold site of O is empty, 1.25 Å from the O, 2.45 Å from the Mg and 2.49 Å from the N.", "relaxation_is_a_rough_one_from_an_extended_curve_in": "r²SCAN", "relaxation_energy_eV": {"HSE06": 1.35, "DD-r²SCAN": 1.47, "HISS": 1.55, "r²SCAN": 1.13}, "phonon_energy_meV": {"HSE06": 31, "DD-r²SCAN": 32, "HISS": 31, "r²SCAN": 29}, "Huang_Rhys_factor": {"HSE06": 39.0, "DD-r²SCAN": 42.0, "HISS": 45.0, "r²SCAN": 33.0}}, {"charge": 2, "net_spin_μB": 1, "structure_in_HSE06": "One O lies between the sites, with 1 N at 1.36 Å, 1 Mg at 1.99 Å, 1 In at 2.20 Å, 2 O at 2.74 to 2.77 Å and 1 Ga at 2.78 Å. One Mg lies 0.45 Å from a 5-fold site of Zn, with 4 O at 1.90 to 1.99 Å and 1 N at 2.07 Å. One N lies 0.57 Å from a 4-fold site of O, with 1 O at 1.36 Å, 1 Ga at 1.97 Å, 1 Mg at 2.07 Å and 1 Zn at 2.11 Å. A 4-fold site of O is empty, 1.23 Å from the O, 2.38 Å from the Mg and 2.56 Å from the N.", "relaxation_energy_eV": {"HSE06": 1.53, "DD-r²SCAN": 1.63, "HISS": 1.7, "r²SCAN": 1.35}, "phonon_energy_meV": {"HSE06": 34, "DD-r²SCAN": 34, "HISS": 33, "r²SCAN": 32}, "Huang_Rhys_factor": {"HSE06": 41.0, "DD-r²SCAN": 44.0, "HISS": 47.0, "r²SCAN": 37.0}}], "electron_capture": {"reaction": "Mg_Zn–N_O(+3) + e⁻ → Mg_Zn–N_O(+2)", "centre": "attractive", "energy_released_eV": {"HSE06": 2.23, "DD-r²SCAN": 2.67, "HISS": 2.67, "r²SCAN": 1.92}, "barrier_rests_on_an_extended_curve_in": "HSE06 and r²SCAN", "barrier_on_the_curves_eV": {"HSE06": 0.08, "r²SCAN": 0.06}, "Marcus's_barrier_eV": {"HSE06": 0.11, "DD-r²SCAN": 0.2, "HISS": 0.17, "r²SCAN": 0.1}, "emitted_light_eV": {"HSE06": 0.7, "DD-r²SCAN": 1.04, "HISS": 0.97, "r²SCAN": 0.58}, "its_width_at_0_K_eV": {"DD-r²SCAN": 0.59, "HISS": 0.59}, "doubts_on_the_cross_section": "With the coupling at Mg_Zn–N_O(+3) instead, HSE06 gives 3.3e-16 cm². An attractive centre often captures much faster through its hydrogen-like states.", "direct_multiphonon_cross_section_at_300_K_cm²": {"HSE06": 5.7e-15, "DD-r²SCAN": 4.7e-16, "HISS": 1.2e-15, "r²SCAN": 9.5e-15}, "its_range_among_the_hybrids_in_decades": 1.1, "in_HSE06": {"coupling_eV_per_u½Å": 0.015, "coupling_taken_at": "Mg_Zn–N_O(+2)", "Sommerfeld_factor_at_300_K": 21.0, "coefficient_at_300_K_cm³_per_s": 1.3e-07, "cross_section_cm²": {"150 K": 5.2e-15, "450 K": 6.2e-15}, "its_activation_energy_near_300_K_eV": 0.01}}, "hole_capture": {"reaction": "Mg_Zn–N_O(+2) + h⁺ → Mg_Zn–N_O(+3)", "centre": "repulsive", "energy_released_eV": {"HSE06": 0.79, "DD-r²SCAN": 1.41, "HISS": 1.37, "r²SCAN": -0.13}, "barrier_on_the_curves_eV": {"HSE06": 0.07, "DD-r²SCAN": 0.0, "HISS": 0.01}, "Marcus's_barrier_eV": {"HSE06": 0.07, "DD-r²SCAN": 0.0, "HISS": 0.01, "r²SCAN": 0.38}, "absorbed_light_that_frees_the_carrier_eV": {"HSE06": 2.32, "DD-r²SCAN": 3.04, "HISS": 3.07, "r²SCAN": 1.21}, "doubts_on_the_cross_section": "A point charge overstates the repulsion of so heavy or weakly screened a carrier.", "direct_multiphonon_cross_section_at_300_K_cm²": {"HSE06": 5.3e-24, "DD-r²SCAN": 8.4e-23, "HISS": 7.1e-23, "r²SCAN": "under 1e-24"}, "its_range_among_the_hybrids_in_decades": 1.2, "in_HSE06": {"coupling_eV_per_u½Å": 0.0014, "coupling_taken_at": "Mg_Zn–N_O(+3)", "Sommerfeld_factor_at_300_K": 1.3e-06, "coefficient_at_300_K_cm³_per_s": 4.3e-17, "cross_section_cm²": {"150 K": "under 1e-24", "450 K": 5.8e-23}, "its_activation_energy_near_300_K_eV": 0.17}}, "agreement_between_methods": {"the_level_lies": {"in the gap's lower half": "HSE06, DD-r²SCAN and HISS", "outside the gap": "r²SCAN"}, "the_lower_barrier_on_the_curves_is": {"neither, within 0.05 eV or both too high": "HSE06", "the hole's": "DD-r²SCAN and HISS", "the electron's": "r²SCAN"}, "the_electron's_capture_is": {"inverted": "HSE06, DD-r²SCAN, HISS and r²SCAN"}, "the_hole's_capture_is": {"not inverted": "HSE06, DD-r²SCAN, HISS and r²SCAN"}, "range_of_λ_among_the_hybrids_as_percent_of_its_mean": 12}, "atoms_in_HSE06": {"orbital_that_takes_the_carrier": "By Löwdin's projections at x = 0.5 and one k-point, which can make like atoms differ, it has 47% on N1 (mostly p) and 29% on O1 (mostly p), and 1% on the half of the atoms that is furthest from the defect.", "bonds_and_near_distances_that_change_most_Å_from_+3_to_+2": ["Ga1–N1 2.180 → 1.965", "In2–O1 2.388 → 2.201", "Ga2–O2 2.432 → 2.264", "Mg1–N1 2.229 → 2.069", "Ga1–O8 2.063 → 2.209", "O1–N1 1.242 → 1.356"], "columns": "atom | place at x = 0, in Å from the defect's middle | move to x = 1, in Å | moments at x = 0 and 1, in μB | Bader charges likewise", "nearest_atoms": ["O1 | 0.30 -0.18 -0.41 | 0.08 0.08 -0.08 | 0.60 0.28 | -0.67 -0.82", "Mg1 | -0.82 0.47 1.16 | 0.13 -0.13 -0.04 | 0.04 0.02 | 1.74 1.74", "N1 | 1.03 -0.57 0.51 | 0.07 0.04 0.06 | 1.01 0.51 | -0.19 -0.64", "O2 | -0.45 2.29 0.98 | 0.00 -0.04 0.11 | 0.00 0.00 | -1.44 -1.43", "O3 | -2.26 -0.71 0.91 | 0.00 0.00 0.03 | 0.00 0.00 | -1.44 -1.43", "O4 | -0.39 0.34 3.04 | -0.02 -0.02 0.03 | 0.02 0.01 | -1.41 -1.41", "Ga1 | 2.97 0.40 0.74 | -0.10 -0.07 -0.08 | 0.06 0.02 | 1.97 1.94", "Zn1 | 1.17 -2.77 0.67 | -0.03 0.14 0.04 | 0.07 0.06 | 1.35 1.35", "In1 | -2.29 -0.77 -2.43 | 0.03 0.01 0.02 | 0.00 0.00 | 1.94 1.94", "In2 | 1.31 -0.78 -2.49 | 0.01 0.04 0.11 | 0.03 0.02 | 1.97 1.99", "In3 | -0.48 2.38 -2.41 | 0.02 -0.02 0.02 | 0.00 0.00 | 1.94 1.94", "O5 | 2.89 0.28 -1.17 | 0.09 0.04 -0.09 | 0.04 0.00 | -1.31 -1.33", "O6 | 1.10 1.20 -3.15 | 0.01 0.02 -0.04 | 0.01 0.00 | -1.28 -1.29", "O7 | -2.06 1.18 -3.27 | 0.01 0.00 -0.01 | 0.00 0.00 | -1.30 -1.30", "O8 | 2.65 0.23 2.77 | 0.01 -0.01 0.09 | 0.02 0.01 | -1.32 -1.32", "Ga2 | -0.43 2.27 3.41 | -0.01 -0.02 -0.06 | 0.00 0.00 | 1.97 1.98"]}, "curves_in_HSE06": {"columns": "x | Q in u½Å | the cell's energy in eV above its own minimum, of Mg_Zn–N_O(+3) | of Mg_Zn–N_O(+2). Brackets mark a point that the curve leaves out, as one charge's electrons are changing their state there or before it, and a dash one that wasn't obtained.", "points": ["-1.46 | -4.64 | 2.599 | –", "-1.08 | -3.42 | 1.403 | –", "-0.71 | -2.26 | 0.604 | (2.809)", "-0.35 | -1.11 | 0.144 | (2.243)", "0.00 | 0.00 | 0.000 | 1.274", "0.25 | 0.79 | 0.072 | 0.730", "0.50 | 1.59 | 0.285 | 0.330", "0.75 | 2.38 | 0.630 | 0.084", "1.00 | 3.17 | 1.091 | 0.000", "1.32 | 4.20 | (1.552) | 0.147", "1.65 | 5.24 | – | 0.609", "1.98 | 6.28 | – | 1.408", "2.32 | 7.35 | – | 2.599"]}, "host_crystal": {"primitive_cell_Å": ["6.6346 0.0248 0.0275", "-1.6479 2.8543 0.0000", "1.6985 0.9806 8.6074"], "supercell_matrix": [[-2, -3, 1], [0, 3, -1], [-1, -3, -1]], "nearest_image_Å": 13.2, "means_over_directions_in_r²SCAN": {"optical_permittivity": 4.05, "static_permittivity": 11.9, "mean_longitudinal_optical_phonon_meV": 70}, "masses_of_one_band_and_valley_in_HSE06": {"electron": {"density_of_states": 0.25, "harmonic_mean": 0.25}, "hole": {"density_of_states": 2.1, "harmonic_mean": 1.7}}}, "notes_on_the_results": {"notes_with_values_in_HSE06_unless_they_name_another_method": ["This Mg_Zn–N_O(+3) lies 0.05 eV above the lowest that was found at that charge, which lies on site 4 of O's 4 kinds (3 In and 1 Zn at a mean 2.12 Å in the crystal). The level between the two charges' lowest states, which needs a change of site, is at 0.84 eV from the valence band's edge.", "Mg_Zn–N_O(+3) is never the lowest charge (a negative U), by at least 0.22 eV: +4 and 0 are equal at 0.95 eV from the valence band's edge, though their lowest states and its own aren't all on one kind of site.", "Mg_Zn–N_O(+2) is never the lowest charge (a negative U), by at least 0.11 eV: +4 and 0 are equal at 0.95 eV from the valence band's edge, though their lowest states and its own aren't all on one kind of site.", "In the search for starts this pair at +3 and +2 lay above its separated parts at every Fermi level, so there it isn't bound, and would last only while they can't move.", "When the lowest Mg_Zn–N_O(+3) was given an electron, it relaxed to a state 0.16 eV above the lowest Mg_Zn–N_O(+2), which lies on site 1 of O's 4 kinds (2 Ga and 2 Zn at a mean 1.99 Å in the crystal).", "In r²SCAN the level lies outside the gap, so one of the two charges would give up its carrier to a band."]}, "run_times": ["HSE06 relaxation and search for lower electronic states in our DFT code, 4 runs (168 atoms): 32 to 41 s each on one H100.", "HSE06 in our DFT code: both charges' relaxations, the points of both curves, and the searches for lower electronic states (168 atoms): 251 s on one H100.", "HSE06 relaxation of the perfect supercell, and band edges in the primitive cell, in our DFT code (168 atoms): 20 s on one H200.", "HSE06 electron–phonon couplings with the band edges in our DFT code (168 atoms): 223 s on one H100.", "DD-r²SCAN in our DFT code: both charges' relaxations, the points of both curves, and the searches for lower electronic states (168 atoms): 355 s on one H100.", "DD-r²SCAN relaxation of the perfect supercell, and band edges in the primitive cell, in our DFT code (168 atoms): 27 s on one H200.", "HISS in our DFT code: both charges' relaxations, the points of both curves, and the searches for lower electronic states (168 atoms): 392 s on one H100.", "HISS relaxation of the perfect supercell, and band edges in the primitive cell, in our DFT code (168 atoms): 41 s on one H200.", "r²SCAN in our DFT code: both charges' relaxations, the points of both curves, and the searches for lower electronic states (168 atoms): 1,539 s on 32 vCPUs (AMD EPYC 9755).", "r²SCAN relaxation of the perfect supercell, and band edges in the primitive cell, in our DFT code (168 atoms): 18 s on 32 vCPUs (AMD EPYC)."]}